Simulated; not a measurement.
{"title": "HCl breaking the Si–Si back bond of (*Si)₂SiF₂, on Si(100)-(2×1), with one H on each dimer atom (after 1 HF)", "sort": "cleavage of a back bond", "process": "chemical etching, by neutral molecules or atoms in a vacuum, with no ions, light or solvent", "equation": "(*Si)₂SiF₂ + HCl(g) → (*Si)SiClF₂ + *SiH", "notation": "A star marks an atom that is bound to the rest of the solid, a dot a dangling bond, and (g) one molecule or atom in the gas.", "surface": "Si(100)-(2×1), with one H on each dimer atom. On the reacting Si atom, F took the place of H. The surface had already been through (*Si)₂(*SiH)SiF + HF(g) → (*Si)₂SiF₂ + *SiH₂. Each earlier step gave the lowest such product that a search found, whatever its barrier.", "molecules": ["HCl, hydrogen chloride"], "series": [{"series": "A molecule breaks one of a surface atom's bonds (the proton's relay: none; the surface: Si(100)-(2×1), with one H on each dimer atom; the site: 1; the bond: to *Si (a back bond); the atom's end groups: F₂; the atom's bonds to the solid: 2; the earlier steps: 1 × HF)", "what_changes": "the etchant", "here": "HCl"}, {"series": "A molecule breaks one of a surface atom's bonds (the etchant: HCl; the proton's relay: none; the atom's end groups: F₂; the atom's bonds to the solid: 2; the earlier steps: 1 × HF; the kind of bond: one to the solid)", "what_changes": "the surface and its site, and where an atom has unlike bonds the one that breaks", "here": "Si(100)-(2×1), with one H on each dimer atom; site 1; (*Si)₂SiF₂; bond to *Si (a back bond)"}, {"series": "A molecule breaks one of a surface atom's bonds (the etchant: HCl; the proton's relay: none; the surface: Si(100)-(2×1), with one H on each dimer atom; the site: 1; the atom's end groups at first: F; the kind of bond: one to the solid; the earlier steps' gas: HF)", "what_changes": "the number of earlier steps on that atom, and where an atom has unlike bonds the one that breaks", "here": "1, (*Si)₂SiF₂, bond to *Si (a back bond)"}], "method": {"slab": "The slab was cut from the bulk crystal, with 7 atomic layers and an H-capped back. The lowest 2 layers and their H are held. For this record DFT relaxed all but the 32 held atoms of the slab's 82 (Si₅₆H₂₄F₂), in a periodic cell of 10.87 by 10.87 Å at 90° (1.18 nm²) that is 25 Å high.", "dft": "Plane-wave PAW DFT, with a cutoff of 570 eV (around which the plane waves fade out), a 2×2 mesh of k-points shifted from Γ by 0.5 and 0.5 of a step, Gaussian smearing of 0.01 eV and a dipole correction. Each gas is one molecule in a box, at the same cutoff. Structures were converged on r²SCAN+rVV10's own forces, to 0.03 eV/Å unless a doubt says otherwise, by our optimiser, in which a learned potential only chooses the next point. Each energy is then a single point with a search for lower electronic states, magnetic ones included. The values in HSE06-D3(BJ), rev-vdW-DF2, RPBE and ωB97M-V are such single points on r²SCAN+rVV10's structures, and not those methods' own minima or saddles. RPBE has no dispersion term, so can put a state that dispersion binds, as it does a large adsorbed molecule, far too high.", "search": "Paths were searched with the potential PET-MAD (PET-MAD-S 1.6, learned from r²SCAN without spin), with D3(BJ) added. From 2 choices of reacting atoms it relaxed 290 poses with the bonds half made, tried to climb from 8 of them to saddles, and drove the bonds from 78 other starts, and found 8 paths, repeats included. One of the lowest paths was then tried in DFT. A path, or another reaction altogether, may exist. Beside those counts, a second search from 26 new starts, with another learned potential, offered DFT no further path.", "zero_point_terms": "They are harmonic, from the vibrations of 11 atoms at and around the reacting bonds, with all the others held.", "warnings": "The optimiser's points go through the program's interface for dynamics, which can warn of a trajectory's energy whenever the search jumps to an unrelated structure. A real change of electronic state at a given structure shows against its single point, and is then listed as a doubt."}, "known_errors": ["Where 17 saddles from the same search were set against experiments, mostly for small molecules on silicon and metals, r²SCAN+rVV10's energy from the gas was off by 0.38 eV on average (70% of their mean size), and too low in 16. Against seven measured activation energies of eliminations from silanes, halodisilanes and germanes in the gas, r²SCAN+rVV10 with zero-point terms was off by 0.18 eV on average (8%), and missed our mark on the changes between like reactions (0.28 eV off, or about 100% of their mean size). On those molecules ωB97M-V (7%) and CCSD(T) (5%) met our marks. The highest step of one atom's removal didn't predict the measured activation energies of eight whole etches of Si and SiO₂, and missed our mark. Three of those, all by halogens or their atoms, had a stage for which no path to a stable product was found, and the other five were off by 0.8 eV on average (about 80%).", "In a random 44 steps with a whole barrier, a harder search from another seed moved that by a mean 0.04 eV (3%), and lowered no highest saddle by over 0.05 eV, but in two it found only a barrier 0.3 or 0.5 eV (5 or 48%) higher. Of eight with a partial or stray path, it lowered one by 1.05 eV (75% of those barriers' mean). Of 11 with no barrier, it gave a saddle in one. ", "Energies are electronic ones, extrapolated to no smearing, with no zero-point, thermal or entropy terms and no spin–orbit coupling. They hold for this slab and coverage, and the slab's size wasn't varied for this case.", "A surface that earlier steps prepared may not be in its lowest form. "], "doubts": ["This is the flat monohydride, whereas a wafer that was last cleaned in HF is rougher and richer in H."], "reacting_bonds": {"mechanism_searched": "The reacting Si atom gains Cl, and the Si atom from which it parts gains H.", "where_the_product's_search_began": "directly", "bonds_to_form": ["Si49–Cl83", "Si41–H84"], "bonds_to_break": ["Cl83–H84", "Si49–Si41"]}, "outcome": "No path for this step was found, so the barrier is unknown. The search ended thus: “It reacted in another way first.” The product is the lowest that a separate search with the potential found, relaxed by DFT.", "values": [{"quantity": "barrier", "definition": "No path was found.", "eV": null}, {"quantity": "adsorption energy", "definition": "The energy of the adsorbed complex less that of the reactants apart. It's negative where the gas binds, before it reacts. Only places near the reacting sites were searched.", "eV": {"r²SCAN+rVV10": -0.21, "HSE06-D3(BJ)": -0.24, "rev-vdW-DF2": -0.2, "RPBE": 0.04, "ωB97M-V": -0.21}, "agreement": "The slab's 4 methods with dispersion agree on the sign, and span 0.04 eV, or 19% of r²SCAN+rVV10's value. RPBE, without dispersion, has the opposite sign to r²SCAN+rVV10.", "zero_point_term_to_add_eV": {"r²SCAN+rVV10": 0.04}}, {"quantity": "reaction energy", "definition": "The energy of the surface after the step less that of the reactants apart. It's negative where the step releases energy.", "eV": {"r²SCAN+rVV10": -0.76, "HSE06-D3(BJ)": -0.65, "rev-vdW-DF2": -0.63, "RPBE": -0.18, "ωB97M-V": -0.83}, "agreement": "The slab's 4 methods with dispersion agree on the sign, and span 0.20 eV, or 26% of r²SCAN+rVV10's value. RPBE, without dispersion, has the same sign as r²SCAN+rVV10.", "zero_point_term_to_add_eV": {"r²SCAN+rVV10": 0.07}}], "states": {"about": "All of these are r²SCAN+rVV10's, unless a key names another method. An atom's number is its place in the cell, and a bonded neighbour is any atom within about 1.3 times the sum of the covalent radii, which at a saddle can be a mere contact. Energies count from the surface before the step, with any arriving gas far away. Stiff vibrations are the harmonic ones above 1300 cm⁻¹, of the atoms around the reacting bonds alone. Bader's charges are left out where their basins were doubtful, and on a slab with covalent bonds between like atoms, where their signs can mislead. Löwdin's are on another scale, and are too positive by the electrons that their orbitals miss, as their mean shows. A slab's gap and edges are those of the whole thin slab at its k-points, surface states and underside included, so they aren't the material's own. Those points omit Γ, so they can overstate even the slab's gap, and serve only to compare states. Where a molecule has no bound empty level, its LUMO is a state of its box. The dipole is the whole cell's, and is positive where its positive end is on top.", "in_order": [{"state": "the surface before the step", "is": "a minimum", "lengths_Å": {"Si49–Si41": 2.34}, "stiff_vibrations_per_cm": [2166], "bonded_neighbours_Å": {"Si41": "Si49 2.34, Si37 2.35, Si50 2.36, Si34 2.37", "Si49": "F81 1.60, F80 1.61, Si48 2.34, Si41 2.34"}, "loewdin_charges_e": {"Si41": -0.07, "Si49": 1.23, "mean of all atoms": 0.04}, "gap_eV": {"r²SCAN+rVV10": 1.71, "HSE06-D3(BJ)": 2.15}, "band_edges_from_the_vacuum_eV": {"r²SCAN+rVV10": {"highest_filled": -5.43, "lowest_empty": -3.72}, "HSE06-D3(BJ)": {"highest_filled": -5.69, "lowest_empty": -3.54}}, "dipole_e_Å": -0.1}, {"state": "the arriving gas", "is": "a molecule of HCl", "lengths_Å": {"Cl83–H84": 1.28}, "stiff_vibrations_per_cm": [2973], "bonded_neighbours_Å": {"Cl83": "H84 1.28", "H84": "Cl83 1.28"}, "loewdin_charges_e": {"Cl83": -0.19, "H84": 0.28, "mean of all atoms": 0.05}, "homo_lumo_gap_eV": {"r²SCAN+rVV10": 7.77, "HSE06-D3(BJ)": 8.29}}, {"state": "the adsorbed complex", "is": "a minimum off the path, the lowest that was found with the gas whole, which may lie at another site", "energy_eV": -0.21, "lengths_Å": {"Cl83–H84": 1.29, "H84–F80": 1.97, "Cl83–F80": 3.22}, "stiff_vibrations_per_cm": [2169, 2876], "bonded_neighbours_Å": {"F80": "Si49 1.62", "Cl83": "H84 1.29", "H84": "Cl83 1.29"}, "loewdin_charges_e": {"F80": -0.48, "Cl83": -0.2, "H84": 0.27, "mean of all atoms": 0.04}, "gap_eV": {"r²SCAN+rVV10": 1.71, "HSE06-D3(BJ)": 2.15}, "dipole_e_Å": -0.25}, {"state": "the surface after the step", "is": "a minimum", "energy_eV": -0.76, "lengths_Å": {"Si49–Cl83": 2.04, "Si41–H84": 1.49, "Cl83–H84": 3.21, "Si49–Si41": 3.76}, "stiff_vibrations_per_cm": [2149, 2168], "bonded_neighbours_Å": {"Si41": "H84 1.49, Si37 2.33, Si50 2.34, Si34 2.37", "Si49": "F80 1.59, F81 1.60, Cl83 2.04, Si48 2.34", "Cl83": "Si49 2.04", "H84": "Si41 1.49"}, "loewdin_charges_e": {"Si41": 0.16, "Si49": 1.4, "Cl83": -0.22, "H84": -0.09, "mean of all atoms": 0.04}, "gap_eV": {"r²SCAN+rVV10": 1.81, "HSE06-D3(BJ)": 2.25}, "band_edges_from_the_vacuum_eV": {"r²SCAN+rVV10": {"highest_filled": -5.5, "lowest_empty": -3.69}, "HSE06-D3(BJ)": {"highest_filled": -5.76, "lowest_empty": -3.51}}, "dipole_e_Å": -0.13}]}, "structures": {"about": "Positions in Å of the reacting groups and the atoms that hold them, with the vacuum along +z. The minima and saddles are r²SCAN+rVV10's. The slab is periodic in its plane, so two bonded atoms may be printed a cell apart.", "the surface before the step": "Si34 2.72 8.19 12.45; Si37 5.40 5.39 12.30; Si41 4.15 6.78 13.72; Si48 1.37 4.01 13.72; Si49 2.64 5.51 14.99; Si50 5.95 7.66 14.96; F80 1.61 6.55 15.66; F81 3.34 4.82 16.24", "the surface after the step": "Si34 2.71 8.14 12.48; Si37 5.47 5.41 12.22; Si41 4.22 6.74 13.66; Si48 1.27 3.99 13.79; Si49 1.46 5.25 15.74; Si50 5.95 7.63 14.94; F80 1.80 6.81 15.65; F81 -0.04 5.27 16.26; Cl83 2.57 4.52 17.29; H84 3.54 5.68 14.46"}, "run_times": ["r²SCAN+rVV10 relaxation, with the learned potential PET-MAD choosing the steps, 13 runs (80 to 84 atoms): 23 to 75 s each on 16 vCPUs (AMD EPYC, Intel Xeon).", "r²SCAN+rVV10 single point, with a search for lower electronic states, 13 runs (80 to 84 atoms): 44 to 110 s each on 16 vCPUs (AMD EPYC, Intel Xeon).", "search for the lowest product with the learned potential PET-MAD and D3(BJ), 2 runs (82 to 84 atoms): 173 to 238 s each on 16 vCPUs (AMD EPYC, Intel Xeon).", "r²SCAN+rVV10 relaxation of a molecule in the DFT code, with the learned potential PET-MAD choosing the steps, 2 runs (2 atoms): 11 to 14 s each on 8 vCPUs (AMD EPYC).", "r²SCAN+rVV10 single point of a molecule in the DFT code, with a search for lower electronic states, 2 runs (2 atoms): 14 to 17 s each on 8 vCPUs (AMD EPYC).", "relaxations with the learned potential PET-MAD and D3(BJ) (82 atoms): 130 s on 8 vCPUs (AMD EPYC).", "search for the step's paths with the learned potential PET-MAD and D3(BJ), 2 runs (84 atoms): 2,020 to 8,130 s each on 16 vCPUs (AMD EPYC).", "starts for a second search with the learned potential PET-MAD and D3(BJ), 2 runs (84 atoms): 254 to 300 s each on 8 vCPUs (AMD EPYC).", "searches for saddles and their ends with a learned potential, and not DFT, 2 runs (84 atoms): 16 to 60 s each on one shared H100.", "r²SCAN+rVV10 search for saddles and their ends in the DFT code, with the learned potential PET-MAD choosing the steps, 2 runs (84 atoms): 993 to 1,337 s each on 16 vCPUs (AMD EPYC).", "rev-vdW-DF2 single point of a molecule in the DFT code, with a search for lower electronic states (2 atoms): 11 s on 8 vCPUs (AMD EPYC).", "RPBE single point of a molecule in the DFT code, with a search for lower electronic states (2 atoms): 6 s on 8 vCPUs (AMD EPYC).", "HSE06-D3(BJ) single point of a molecule in the DFT code, with a search for lower electronic states (2 atoms): 11 s on 8 vCPUs (AMD EPYC).", "ωB97M-V single point of a molecule in the DFT code, with a search for lower electronic states (2 atoms): 27 s on 8 vCPUs (AMD EPYC).", "rev-vdW-DF2 single point, with a search for lower electronic states, 4 runs (82 to 84 atoms): 33 to 157 s each on 16 vCPUs (AMD EPYC, Intel Xeon).", "RPBE single point, with a search for lower electronic states, 4 runs (82 to 84 atoms): 24 to 53 s each on 16 vCPUs (AMD EPYC, Intel Xeon).", "HSE06-D3(BJ) single point, with a search for lower electronic states, 4 runs (82 to 84 atoms): 17 to 19 s each on one H200.", "ωB97M-V single point, with a search for lower electronic states, 4 runs (82 to 84 atoms): 33 to 43 s each on one H200.", "r²SCAN+rVV10 force constants by finite differences in the DFT code, 4 runs (82 to 84 atoms): 308 to 716 s each on 16 vCPUs (AMD EPYC, Intel Xeon).", "r²SCAN+rVV10 force constants by finite differences in the DFT code (2 atoms): 23 s on 8 vCPUs (AMD EPYC)."]}